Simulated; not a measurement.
{"formula": "Bi2Te2S", "space_group": "R-3m", "property": "point defect", "of": {"defect": "Ce on Bi's site"}, "method": {"name": "r²SCAN+rVV10 supercell at one k-point, searched from several starting structures in PBEsol, corrected for its size, and set against HSE06's band edges", "program": "VASP 6.6.1, with our DFT code for the band edges and the permittivity, and pydefect 0.10.1 for the correction", "known_error": "Levels of a 4f shell weren't checked against measurement, but in r²SCAN Eu's lay 1.1 and 2.9 eV nearer the valence band, in two crystals, than an empirical model of spectra puts them; formation energies were 0.5 eV off for Schottky and Frenkel pairs, nearly all in halides, and a like calculation of neutral oxygen vacancies was 0.8 eV off."}, "notes": ["Charges from +1 to −1 were calculated, in a supercell of 50 atoms whose images lie 11.3 Å apart. There, at one mean-value k-point, away from Γ, VASP relaxed eight defect structures with PBEsol, and then, with r²SCAN+rVV10, the best at each charge that the defect held. A relaxation stops, often at its first step in the second functional, once it is predicted to gain under 4 meV more in the first or 8 meV in the second, and that gain is counted. One that runs out of steps may have up to 50 meV left. The size correction (after Kumagai and Oba) uses a static permittivity of 16 to 84 by axis.", "Only the nearest neighbours are listed, so longer bonds may be left out.", "The remaining notes are on the crystal's structure and ground state.", "The ground state's two gaps alone don't show whether spin–orbit coupling has inverted the bands.", "Without spin–orbit coupling, the gap in r²SCAN+rVV10 of a compound of Pb, Bi or Po can be far wider than the real one, as it is in PbTe and Bi₂Te₃.", "With spin–orbit coupling a gap in r²SCAN+rVV10 is usually too narrow, unless the bands are inverted, so it needn't be nearer the real one than the gap without."], "caution": "Some of these results are doubtful; see the notes after them.", "structure": {"cell": {"a": 4.256, "c": 30.538}, "sites": [["Bi", "6c", 0, 0, 0.3901], ["Te", "6c", 0, 0, 0.2185], ["S", "3a", 0, 0, 0]], "relaxed_in": "r²SCAN+rVV10", "starting_structure": "a measured one from the Crystallography Open Database"}, "values": {"host_band_gap_eV": 0.78, "stable_charges": [1, 0], "further_charges_may_be_stable": true, "transition_levels": [{"charges": "+1/0", "above_valence_band_eV": 0.12, "below_conduction_band_eV": 0.66, "kind": "electron localised at the defect"}], "formation_energy_with_fermi_level_at_valence_band_top_eV": {"+1": 0.84, "0": 0.96}, "formation_energy_with_fermi_level_in_mid_gap_eV": 0.96, "growth_for_these_energies": {"favours_the_defect": "most", "chemical_potentials_from_elements_at_0_K_eV": {"Ce": -4.88, "Bi": -0.04}, "in_equilibrium_with": ["solid Bi₂Te₃ from the Materials Project", "solid Bi₄Te₃ from the Materials Project", "solid Ce₃S₅ (structure by analogy)"]}, "unpaired_electrons": {"+1": 0, "0": 1}}, "ground_state": {"method": "r²SCAN+rVV10", "program": "our DFT code", "energy_above_hull_meV_per_atom": 0, "magnetic_order": "none"}, "notes_on_the_results": {"notes": ["Aligned by the mean electrostatic potential, HSE06's valence-band top lies 0.16 eV below r²SCAN+rVV10's, and its conduction-band bottom 0.05 eV above r²SCAN+rVV10's, whose gap is 0.57 eV with the supercell's settings. These values leave out spin–orbit coupling, which narrows the ground state's gap by 0.41 eV. Unless it is said below, a deep level stays put while those edges move, so its depth changes by that edge's shift.", "At the level (+1/0) the electron is localised on a single Ce (one with 3 S and 3 Te neighbours). Its energy is taken from the orbital that it fills, in the distorted cell with that orbital empty, since r²SCAN would spread it out, and moves with the conduction-band bottom from r²SCAN to HSE06. It isn't known whether the defect can turn negative, since no starting structure put a second electron into the first one's distortion.", "At a charge of +1, it has 3 S at 2.73 Å and 3 Te at 3.12 Å, where Bi had 3 S at 3.01 Å and 3 Te at 3.03 Å, and lies 0.3 Å off the site. At a charge of 0 the defect has the localised electron. 100% of its orbital is on one Ce. The Ce's 3 bonds to S, of 2.73 Å, lengthen by 0.06 Å, and its 3 bonds to Te, of 3.12 Å, lengthen by 0.05 Å.", "Where Ce has a partly filled d or f shell, its levels are less sure, since r²SCAN misplaces such a shell. Spin–orbit coupling is left out, though it is strong in the f shell of Ce. Not every starting structure settled in the search for a distortion that traps an electron at a charge of +1, so a lower state at a charge of 0 may have been missed.", "With the Fermi level at the valence-band top, the formation energy is 2.96 eV at a charge of −1. By these runs that charge is never stable, and in a larger cell the defect may not keep it.", "The remaining notes are on the crystal's structure and ground state.", "Learned potentials relaxed some other structures of this formula and put them higher, and DFT didn't calculate them, so one may still be lower."]}, "run_times": {"this_property": ["Our DFT code, r²SCAN single point, 2 runs (5 atoms): 3 s (64 k-points) and 5 s (338 k-points) on 4 vCPUs (AMD EPYC).", "Our DFT code, r²SCAN single point with band energies, 3 runs (5 atoms): from 3 s (169 k-points, bands at 3 k-points) to 6 s (169 k-points, bands at 88 k-points) on 4 vCPUs, summing to 14 s.", "Our DFT code, HSE06 single point with band energies (5 atoms, 100 k-points, bands at 3 k-points): 28 s on 16 vCPUs (AMD EPYC).", "Our DFT code, r²SCAN DFPT Γ-point phonons, permittivity and Born charges with their ground state (5 atoms, 338 k-points, further k-points of its own for the field's response): 2.3 min on 4 vCPUs (Intel Xeon 6975P-C).", "pydefect, finite-size charge corrections, 14 runs: 2 to 3 s each on 4 vCPUs, summing to 33 s.", "Its runs, timed or not, include those on the perfect crystal, and any on an element, but not those behind its hull of competing phases."]}}